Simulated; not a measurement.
{"material": "amorphous P₁O₂.₁₄N₀.₂₄ on monolayer MoS₂", "family": "amorphous insulators on monolayer channels", "design": {"channel": "MoS2", "host": "P", "guest": null, "share": 0.1, "nitrogen": 0.1}, "what": "one periodic stack of amorphous P₁O₂.₁₄N₀.₂₄ and monolayer MoS₂, with two interfaces", "formula": "Mo12H8N9O83P37S24", "method": "A stack is periodic, with one perfect trigonal prismatic sheet of 12 formula units between the two faces of a film of the insulator. The film was melted and quenched alone by the learned potential PET-MAD, with every mass set to 25 u, and four hydrogens on each face, which extra anions balance (two H₂O in an oxide). Restraints kept it within 21 Å, the anions apart, and each hydrogen on an anion near its face. That potential, with D3's dispersion, laid the sheet on the film and set the stack's height. Then r²SCAN+rVV10 relaxed its atoms for up to about eight steps at Γ, and r²SCAN at one other k-point lined up the sheet and the film's middle by the potentials at their atoms. The insulator's edges are medians over 4 cells of the glass alone, which PET-MAD quenched and r²SCAN relaxed. They are from PBE0 with 1/ε∞ of exact exchange, in one snapshot of PET-MAD's zero-point and 300 K vibrations. The sheet is cut from the 2H crystal, as r²SCAN+rVV10 relaxes that. Its edges are the free sheet's in HSE06, each moved as spin–orbit coupling moves r²SCAN's. The code is our DFT code, but for the crystal, the spin–orbit shifts and the glass's ε∞, which are VASP's.", "check_against_measurements": {"summary": "This method failed its check, against 20 barriers for holes by photoemission on MoS₂ and WS₂ of one or more layers. A change of insulator was 1.31 eV off (root mean square), where 0.5 was allowed and predicting no change gives 1.28. The values were 1.0 eV off, and the worst, one each of TiO₂ and ZnO, 2.5 eV. Three changes of channel on silica were 0.95 eV off, against 0.57. Six conduction edges by internal photoemission were from 0.4 eV too low to 1.4 eV too high. These figures are from before hydrogen was tethered to the anions in the melt. The channel's gap, which the barrier for electrons subtracts, is unchecked, as are the density, the permittivity and the bonds.", "properties": {}}, "caveats": ["The barriers rest on the dipoles of the film's faces, which the potential and the assumed amount of hydrogen set, and the standard errors leave that out. The potential feels no long-range field, and nothing keeps a film unpolarised. So a stack's barriers are for the film's middle, between faces whose own can differ by 2 eV. An insulator that is grown on a sheet may meet it quite differently, and its screening of the sheet's gap isn't included.", "A stack has a gap if r²SCAN gives it over 0.3 eV at its one k-point. The others are averaged in, and the mean is unsound if they are the majority.", "By our own rule, a cell is partly crystallised if its cations' strongest Bragg peak is over half a perfect crystal's. Glassy ones have 0.15 to 0.4 of it, and some lie between.", "The hybrid's gaps of these glasses can miss those of real films by about 2 eV either way. Silica's is 9.9 eV against a measured 8.9 (Afanas'ev and Stesmans, 2000).", "The quick quench leaves defects in some films, such as molecules of water, or silicon with under four anions."], "this_stack": {"electron_barrier_ev": null, "hole_barrier_ev": null, "r2scan_gap_at_one_k_point_ev": 0.065}, "mean_of_all_stacks": {"electron_barrier_ev": null, "hole_barrier_ev": null, "percent_with_a_gap": 43.75}, "partly_crystallised": false, "strongest_bragg_peak_of_the_cations": 0.299, "closest_pair_across_without_hydrogen": {"atoms": "S–O", "angstrom": 2.86}, "hydrogens_on_no_anion": 0, "oxygens_with_two_or_more_hydrogens": 1, "quench_ps": 15.0, "structure_from_learned_potential": {"lattice_angstrom": [[11.0, 0.0, 0.0], [-5.5, 9.526, 0.0], [0.0, 0.0, 26.304]], "sites_fractional": [["Mo", 0.1557, 0.6674, 0.0523], ["S", 0.8239, 0.3353, 0.9943], ["S", 0.8262, 0.3371, 0.1129], ["Mo", 0.3223, 0.001, 0.0526], ["S", 0.9896, 0.6679, 0.9937], ["S", 0.9916, 0.6683, 0.1126], ["Mo", 0.1562, 0.1674, 0.053], ["S", 0.8234, 0.8349, 0.9945], ["S", 0.8232, 0.8344, 0.1131], ["Mo", 0.323, 0.5012, 0.0525], ["S", 0.9893, 0.1678, 0.9943], ["S", 0.9912, 0.1692, 0.1129], ["Mo", 0.4897, 0.8351, 0.0526], ["S", 0.1557, 0.5004, 0.9934], ["S", 0.1574, 0.5024, 0.1119], ["Mo", 0.4914, 0.3355, 0.0532], ["S", 0.1534, 0.999, 0.9946], ["S", 0.1557, 0.0013, 0.1118], ["Mo", 0.6574, 0.6677, 0.0535], ["S", 0.3242, 0.334, 0.9936], ["S", 0.3236, 0.3359, 0.1114], ["Mo", 0.8238, 0.0016, 0.0539], ["S", 0.4912, 0.6679, 0.994], ["S", 0.4892, 0.6686, 0.1118], ["Mo", 0.6586, 0.1697, 0.0542], ["S", 0.323, 0.835, 0.9931], ["S", 0.3214, 0.8337, 0.111], ["Mo", 0.8251, 0.5022, 0.0533], ["S", 0.4934, 0.1696, 0.9948], ["S", 0.489, 0.1682, 0.1123], ["Mo", 0.9893, 0.8334, 0.0535], ["S", 0.6584, 0.502, 0.9942], ["S", 0.6581, 0.5018, 0.1125], ["Mo", 0.9904, 0.3353, 0.0532], ["S", 0.6589, 0.004, 0.995], ["S", 0.6558, 0.0007, 0.1127], ["P", 0.2852, 0.1109, 0.2329], ["O", 0.9937, 0.7459, 0.7421], ["P", 0.0609, 0.8488, 0.3894], ["O", 0.2635, 0.0986, 0.7244], ["O", 0.0412, 0.2853, 0.3943], ["P", 0.244, 0.1677, 0.7735], ["O", 0.6542, 0.7131, 0.2756], ["O", 0.1943, 0.9639, 0.6175], ["N", 0.7735, 0.0847, 0.4071], ["O", 0.5447, 0.0729, 0.2826], ["O", 0.7543, 0.9782, 0.6496], ["O", 0.1822, 0.5269, 0.8115], ["O", 0.3147, 0.6272, 0.6676], ["O", 0.2043, 0.5365, 0.5813], ["P", 0.2374, 0.1206, 0.5994], ["P", 0.9188, 0.5843, 0.3294], ["P", 0.4867, 0.9022, 0.8374], ["P", 0.5802, 0.2217, 0.2615], ["P", 0.0447, 0.256, 0.7427], ["O", 0.202, 0.7406, 0.6174], ["O", 0.0877, 0.5796, 0.5022], ["N", 0.4808, 0.1021, 0.7568], ["O", 0.1749, 0.3958, 0.5016], ["O", 0.7347, 0.7852, 0.8349], ["O", 0.198, 0.0352, 0.2846], ["P", 0.6663, 0.9236, 0.4083], ["O", 0.3097, 0.4104, 0.3882], ["O", 0.7009, 0.6406, 0.5044], ["N", 0.9586, 0.2917, 0.7775], ["O", 0.4037, 0.5727, 0.7648], ["O", 0.9483, 0.7047, 0.6228], ["P", 0.4658, 0.516, 0.3777], ["O", 0.411, 0.5887, 0.8605], ["P", 0.92, 0.4669, 0.5023], ["O", 0.515, 0.8607, 0.4126], ["O", 0.939, 0.3108, 0.2582], ["O", 0.5166, 0.8414, 0.2974], ["O", 0.7514, 0.5914, 0.7833], ["O", 0.4718, 0.6641, 0.4985], ["O", 0.4419, 0.8882, 0.2144], ["O", 0.9507, 0.3781, 0.5441], ["P", 0.6328, 0.3787, 0.3609], ["P", 0.2694, 0.9964, 0.8675], ["N", 0.7042, 0.1088, 0.7143], ["N", 0.7216, 0.8376, 0.4522], ["P", 0.7655, 0.864, 0.6177], ["O", 0.9755, 0.0439, 0.4362], ["O", 0.9097, 0.4295, 0.8499], ["O", 0.6128, 0.006, 0.8045], ["P", 0.7448, 0.6573, 0.8384], ["O", 0.648, 0.2385, 0.5904], ["P", 0.5033, 0.1442, 0.6033], ["P", 0.8012, 0.6325, 0.6378], ["O", 0.704, 0.8586, 0.3564], ["O", 0.0966, 0.1534, 0.7715], ["P", 0.079, 0.0522, 0.3103], ["P", 0.1582, 0.3221, 0.3563], ["P", 0.1202, 0.4672, 0.5324], ["O", 0.0137, 0.9187, 0.3469], ["O", 0.4829, 0.4992, 0.2046], ["O", 0.3169, 0.0959, 0.9098], ["P", 0.6334, 0.1231, 0.7625], ["N", 0.5618, 0.8743, 0.8846], ["O", 0.1309, 0.5722, 0.2474], ["P", 0.6865, 0.5043, 0.5412], ["O", 0.8953, 0.4824, 0.7545], ["O", 0.4703, 0.1747, 0.6641], ["O", 0.9335, 0.9475, 0.6038], ["P", 0.0619, 0.4501, 0.2807], ["O", 0.171, 0.1859, 0.3469], ["P", 0.3551, 0.4435, 0.7299], ["P", 0.5987, 0.7659, 0.3143], ["O", 0.6805, 0.8244, 0.5722], ["O", 0.3506, 0.3267, 0.773], ["O", 0.4692, 0.6343, 0.3452], ["O", 0.579, 0.3805, 0.5153], ["P", 0.8862, 0.3769, 0.7983], ["O", 0.2092, 0.1998, 0.6369], ["O", 0.8488, 0.542, 0.5282], ["O", 0.6136, 0.5293, 0.8625], ["P", 0.8672, 0.609, 0.7432], ["O", 0.8916, 0.6346, 0.2823], ["N", 0.4335, 0.9785, 0.5996], ["O", 0.5701, 0.2798, 0.4018], ["P", 0.7945, 0.0346, 0.7064], ["O", 0.1974, 0.9332, 0.4119], ["O", 0.3897, 0.182, 0.578], ["O", 0.7741, 0.5554, 0.6927], ["O", 0.9767, 0.4811, 0.3284], ["O", 0.6714, 0.2689, 0.217], ["O", 0.795, 0.9354, 0.7427], ["P", 0.9798, 0.0232, 0.5513], ["P", 0.6, 0.6794, 0.478], ["O", 0.8689, 0.6675, 0.87], ["O", 0.536, 0.4493, 0.345], ["N", 0.1628, 0.4063, 0.3096], ["O", 0.9278, 0.7956, 0.4278], ["O", 0.756, 0.7512, 0.6553], ["O", 0.7172, 0.2618, 0.7931], ["O", 0.6545, 0.3263, 0.3076], ["O", 0.861, 0.3978, 0.4536], ["P", 0.3927, 0.0757, 0.709], ["P", 0.2896, 0.8947, 0.6268], ["P", 0.8915, 0.8981, 0.457], ["O", 0.9356, 0.8924, 0.5129], ["P", 0.5648, 0.9552, 0.2516], ["P", 0.1855, 0.5857, 0.6388], ["O", 0.3905, 0.7708, 0.8053], ["O", 0.2334, 0.1969, 0.2095], ["O", 0.2639, 0.098, 0.819], ["O", 0.5554, 0.5717, 0.4253], ["P", 0.9104, 0.1839, 0.439], ["O", 0.9256, 0.1146, 0.5382], ["O", 0.4419, 0.4521, 0.6876], ["O", 0.7843, 0.5101, 0.3677], ["N", 0.6834, 0.5354, 0.5987], ["O", 0.7056, 0.0021, 0.2332], ["O", 0.961, 0.1632, 0.6966], ["O", 0.4373, 0.2189, 0.2597], ["O", 0.0284, 0.7029, 0.3674], ["O", 0.4061, 0.9786, 0.8526], ["O", 0.1419, 0.8599, 0.8628], ["O", 0.2996, 0.0005, 0.2057], ["O", 0.9732, 0.0615, 0.2811], ["O", 0.1444, 0.0869, 0.5497], ["O", 0.0411, 0.496, 0.656], ["O", 0.1887, 0.3723, 0.7203], ["O", 0.3137, 0.921, 0.6882], ["P", 0.334, 0.5999, 0.8163], ["H", 0.5412, 0.5724, 0.2286], ["H", 0.3926, 0.4419, 0.2204], ["H", 0.8686, 0.3173, 0.2377], ["H", 0.3736, 0.9278, 0.2132], ["H", 0.6385, 0.8537, 0.8707], ["H", 0.4954, 0.7907, 0.9063], ["H", 0.5314, 0.5451, 0.8622], ["H", 0.966, 0.7404, 0.8621]]}, "structure_after_r2scan": {"lattice_angstrom": [[11.0, 0.0, 0.0], [-5.5, 9.526, 0.0], [0.0, 0.0, 26.304]], "sites_fractional": [["Mo", 0.1663, 0.7074, 0.0501], ["S", 0.8329, 0.3745, 0.992], ["S", 0.834, 0.3755, 0.1102], ["Mo", 0.3338, 0.0423, 0.0502], ["S", 0.9996, 0.7081, 0.9917], ["S", 0.0011, 0.7088, 0.1098], ["Mo", 0.166, 0.2076, 0.0505], ["S", 0.8327, 0.8748, 0.992], ["S", 0.8339, 0.8751, 0.1103], ["Mo", 0.3333, 0.5406, 0.0511], ["S", 0.9986, 0.2076, 0.9919], ["S", 0.0002, 0.2083, 0.1102], ["Mo", 0.5, 0.8746, 0.0507], ["S", 0.1665, 0.5401, 0.9915], ["S", 0.1664, 0.5419, 0.1099], ["Mo", 0.5003, 0.3755, 0.0512], ["S", 0.1663, 0.0416, 0.9916], ["S", 0.1669, 0.0417, 0.1092], ["Mo", 0.667, 0.7074, 0.0514], ["S", 0.3338, 0.3748, 0.9915], ["S", 0.3321, 0.3737, 0.1093], ["Mo", 0.8329, 0.0416, 0.0514], ["S", 0.5003, 0.7067, 0.9924], ["S", 0.4998, 0.7076, 0.1103], ["Mo", 0.6665, 0.2081, 0.0516], ["S", 0.3338, 0.8751, 0.991], ["S", 0.3322, 0.8742, 0.1082], ["Mo", 0.8343, 0.5422, 0.0508], ["S", 0.5021, 0.2101, 0.9924], ["S", 0.4987, 0.2079, 0.1102], ["Mo", 0.0001, 0.8753, 0.0506], ["S", 0.6672, 0.5417, 0.9919], ["S", 0.6678, 0.5413, 0.1101], ["Mo", 0.9996, 0.3748, 0.0509], ["S", 0.667, 0.0423, 0.9923], ["S", 0.6656, 0.0409, 0.1102], ["P", 0.2978, 0.1107, 0.2345], ["O", 0.992, 0.7543, 0.7403], ["P", 0.0688, 0.8336, 0.3895], ["O", 0.2507, 0.0919, 0.7244], ["O", 0.0551, 0.2675, 0.3955], ["P", 0.2172, 0.1445, 0.775], ["O", 0.6618, 0.6923, 0.2729], ["O", 0.1863, 0.9564, 0.6222], ["N", 0.787, 0.0673, 0.4034], ["O", 0.55, 0.0499, 0.2821], ["O", 0.7339, 0.9659, 0.652], ["O", 0.1859, 0.5607, 0.7991], ["O", 0.3199, 0.6204, 0.6681], ["O", 0.2021, 0.5394, 0.5828], ["P", 0.226, 0.1103, 0.6013], ["P", 0.9257, 0.5657, 0.3312], ["P", 0.4701, 0.8974, 0.8337], ["P", 0.5843, 0.2013, 0.2646], ["P", 0.0313, 0.245, 0.7419], ["O", 0.1955, 0.7346, 0.6252], ["O", 0.0776, 0.5613, 0.5025], ["N", 0.4744, 0.1175, 0.7601], ["O", 0.1742, 0.3844, 0.5079], ["O", 0.7525, 0.7934, 0.8366], ["O", 0.193, 0.0141, 0.2801], ["P", 0.6745, 0.9073, 0.4043], ["O", 0.3203, 0.3897, 0.3864], ["O", 0.6998, 0.6293, 0.506], ["N", 0.9583, 0.2933, 0.7782], ["O", 0.3992, 0.5533, 0.7648], ["O", 0.9402, 0.7023, 0.6225], ["P", 0.4761, 0.4972, 0.376], ["O", 0.3882, 0.5856, 0.8585], ["P", 0.9105, 0.447, 0.5059], ["O", 0.5238, 0.8491, 0.4079], ["O", 0.9484, 0.3007, 0.2573], ["O", 0.5188, 0.8158, 0.2937], ["O", 0.7558, 0.5927, 0.7851], ["O", 0.4728, 0.653, 0.4932], ["O", 0.4231, 0.862, 0.2163], ["O", 0.9486, 0.3666, 0.5491], ["P", 0.6415, 0.3587, 0.3632], ["P", 0.2642, 0.9931, 0.8691], ["N", 0.6832, 0.0983, 0.7175], ["N", 0.7268, 0.8206, 0.4493], ["P", 0.7513, 0.8559, 0.6195], ["O", 0.9839, 0.028, 0.4373], ["O", 0.9129, 0.4276, 0.8513], ["O", 0.6023, 0.0291, 0.8134], ["P", 0.7473, 0.6581, 0.8399], ["O", 0.6376, 0.2311, 0.5911], ["P", 0.4931, 0.1374, 0.6047], ["P", 0.7943, 0.6286, 0.6396], ["O", 0.7097, 0.8395, 0.3529], ["O", 0.0718, 0.1336, 0.7694], ["P", 0.0792, 0.0326, 0.3095], ["P", 0.1682, 0.3036, 0.3555], ["P", 0.1164, 0.458, 0.5356], ["O", 0.0187, 0.8999, 0.3465], ["O", 0.4945, 0.4856, 0.1997], ["O", 0.3703, 0.1184, 0.8954], ["P", 0.6255, 0.133, 0.7654], ["N", 0.5222, 0.8706, 0.8878], ["O", 0.1418, 0.563, 0.2501], ["P", 0.6801, 0.492, 0.5434], ["O", 0.9099, 0.4962, 0.7566], ["O", 0.4617, 0.1724, 0.6651], ["O", 0.9192, 0.9424, 0.6053], ["P", 0.0711, 0.4374, 0.2816], ["O", 0.1781, 0.1661, 0.3453], ["P", 0.3434, 0.4178, 0.7336], ["P", 0.6044, 0.7445, 0.3111], ["O", 0.6665, 0.8119, 0.5739], ["O", 0.3241, 0.3031, 0.7805], ["O", 0.4772, 0.6136, 0.3431], ["O", 0.5678, 0.3708, 0.5179], ["P", 0.8904, 0.3825, 0.7987], ["O", 0.1964, 0.1917, 0.6372], ["O", 0.84, 0.5236, 0.5318], ["O", 0.6085, 0.5333, 0.8615], ["P", 0.8707, 0.6139, 0.7442], ["O", 0.8943, 0.6135, 0.2844], ["N", 0.4251, 0.9713, 0.6027], ["O", 0.5746, 0.2647, 0.405], ["P", 0.7757, 0.027, 0.7085], ["O", 0.207, 0.9207, 0.4103], ["O", 0.3774, 0.171, 0.579], ["O", 0.7742, 0.5532, 0.6943], ["O", 0.9856, 0.4641, 0.3301], ["O", 0.6685, 0.2526, 0.2185], ["O", 0.7797, 0.9305, 0.7452], ["P", 0.9677, 0.008, 0.5514], ["P", 0.6017, 0.6642, 0.4756], ["O", 0.8637, 0.6558, 0.8731], ["O", 0.5482, 0.4311, 0.3442], ["N", 0.1694, 0.3884, 0.3097], ["O", 0.9386, 0.7818, 0.4295], ["O", 0.7461, 0.7441, 0.6572], ["O", 0.7199, 0.2779, 0.7904], ["O", 0.6645, 0.2987, 0.3118], ["O", 0.8462, 0.3722, 0.4589], ["P", 0.3867, 0.0788, 0.7113], ["P", 0.2842, 0.8899, 0.632], ["P", 0.8957, 0.8813, 0.4575], ["O", 0.9292, 0.8741, 0.5147], ["P", 0.557, 0.9288, 0.2483], ["P", 0.1877, 0.5809, 0.6417], ["O", 0.428, 0.7775, 0.7949], ["O", 0.2569, 0.2099, 0.215], ["O", 0.2128, 0.0523, 0.8177], ["O", 0.5636, 0.5547, 0.424], ["P", 0.9197, 0.1651, 0.4372], ["O", 0.9122, 0.0945, 0.533], ["O", 0.4309, 0.4141, 0.6937], ["O", 0.7931, 0.4899, 0.37], ["N", 0.6771, 0.5271, 0.6008], ["O", 0.6915, 0.9715, 0.2246], ["O", 0.941, 0.156, 0.6962], ["O", 0.4418, 0.2002, 0.2685], ["O", 0.0353, 0.6864, 0.3685], ["O", 0.3409, 0.9162, 0.8394], ["O", 0.1315, 0.8792, 0.8894], ["O", 0.3184, 0.0118, 0.2022], ["O", 0.9697, 0.0432, 0.2834], ["O", 0.132, 0.071, 0.5515], ["O", 0.0455, 0.4862, 0.6604], ["O", 0.1798, 0.3563, 0.7206], ["O", 0.3153, 0.9213, 0.6928], ["P", 0.332, 0.6057, 0.8098], ["H", 0.5495, 0.554, 0.2258], ["H", 0.4079, 0.4139, 0.2149], ["H", 0.8796, 0.311, 0.2374], ["H", 0.3706, 0.9174, 0.2124], ["H", 0.6111, 0.8644, 0.8812], ["H", 0.4505, 0.7734, 0.9011], ["H", 0.5277, 0.5497, 0.8598], ["H", 0.958, 0.7397, 0.8727]]}, "definitions": "The barrier for holes is the channel's valence edge less the insulator's, and that for electrons is the insulator's conduction edge less the channel's. By our own rule, the glass's valence edge passes over one filled level for every 20 anions, which in oxides usually puts it 0.2 to 0.7 eV under the highest, and with nitrogen can put it further. Its conduction edge passes over up to as many empty levels that are spread over fewer than ten atoms.", "notes_on_the_results": {"why_null": "Most of this design's stacks have no gap, so charge can cross their interfaces and pin the line-up. The mean barriers are left null, as are those of each stack with no gap."}, "run_times": ["r²SCAN and HSE06 on the channel in our DFT code, 2 runs (3 to 12 atoms): 8 to 30 s each on 16 vCPUs (AMD EPYC, Intel Xeon).", "melt, quench and vibrations of the glass with PET-MAD, 6 runs (115 atoms): 1,892 to 2,780 s each on 4 vCPUs (AMD EPYC).", "r²SCAN relaxation of the glass in our DFT code, 4 runs (115 atoms): 360 to 850 s each on 16 vCPUs (AMD EPYC, Intel Xeon).", "levels of the glass in our DFT code, once with HSE06 and twice with dielectric-dependent PBE0, 4 runs (115 atoms): 270 to 405 s each on 16 vCPUs (AMD EPYC).", "r²SCAN relaxation of the glass in our DFT code, with no result, 2 runs: 661 to 1,967 s each on 16 vCPUs (AMD EPYC).", "melt and quench of the film with PET-MAD, 16 runs (137 atoms): 954 to 2,561 s each on 4 vCPUs (AMD EPYC, Intel Xeon).", "relaxation of the sheet on the film with PET-MAD and D3, 16 runs (173 atoms): 569 to 816 s each on 4 vCPUs (AMD EPYC).", "r²SCAN+rVV10 relaxation of the stack in our DFT code, 16 runs (173 atoms): 70 to 200 s each on 16 vCPUs (AMD EPYC, Intel Xeon)."]}